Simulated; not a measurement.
{"formula": "CaBi2(O2)(PO4)2", "space_group": "Fdd2", "property": "electric field gradients and quadrupole couplings", "method": {"name": "r²SCAN", "program": "dft", "known_error": "In our tests on 74 crystals, 83 quadrupole couplings of various elements lay typically 10% from the measured ones, and within 25% four times in five, though small ones can be far off."}, "notes": ["The gradients are for atoms at rest. Vzz is the tensor's principal value of largest size. A coupling is the size of eQVzz/h, for the isotope's tabulated quadrupole moment Q (Stone, IAEA, INDC(NDS)-0833, 2021, and for Bi arXiv:2503.19488). A site's number counts its element's sites in the structure's order. The gradients are calculated with harder PAW data than usual, which can change the gradients at elements other than Bi by about a tenth.", "Spin–orbit coupling is left out, which can move the gradients at and beside Bi. In our tests it moved some heavy elements' by next to nothing, and Bi's in Bi₂Se₃ by over half.", "The remaining notes are on the crystal's structure and ground state.", "The gap in r²SCAN is typically 20 to 30% too narrow, by our tests.", "With spin–orbit coupling a gap in r²SCAN is usually too narrow, so it needn't be nearer the real one than the gap without."], "caution": "Some of these results are doubtful; see the notes after them.", "structure": {"cell": {"a": 13.73, "b": 15.529, "c": 8.066}, "sites": [["Ca", "8a", 0, 0, 0], ["Bi", "16b", 0.1198, 0.1256, 0.5861], ["P", "16b", 0.0143, 0.3047, 0.4495], ["O", "16b", -0.0036, 0.4535, 0.9493], ["O", "16b", 0.0128, 0.1231, 0.8272], ["O", "16b", 0.0266, 0.3507, 0.6186], ["O", "16b", 0.0693, 0.2622, 0.9673], ["O", "16b", 0.1072, 0.2567, 0.3993]], "relaxed_in": "r²SCAN", "starting_structure": "a calculated one from the Alexandria database"}, "values": {"sites": {"Ca": {"Vzz_1e21_V_per_m2": -1.91, "asymmetry": 0.45, "isotope": "43Ca", "quadrupole_coupling_size_MHz": 1.88, "highest_NQR_line_MHz": 0.395}, "Bi": {"Vzz_1e21_V_per_m2": -16.9, "asymmetry": 0.92, "Vzz_axis": "at 77° to its shortest bond (to O)", "isotope": "209Bi", "quadrupole_coupling_size_MHz": 173, "highest_NQR_line_MHz": 26.7}, "P": {"Vzz_1e21_V_per_m2": -1.53, "asymmetry": 0.18}, "O1": {"Vzz_1e21_V_per_m2": 28.5, "asymmetry": 0.39, "isotope": "17O", "quadrupole_coupling_size_MHz": 17.7, "highest_NQR_line_MHz": 5.15}, "O2": {"Vzz_1e21_V_per_m2": 8.3, "asymmetry": 0.36, "isotope": "17O", "quadrupole_coupling_size_MHz": 5.14, "highest_NQR_line_MHz": 1.5}, "O3": {"Vzz_1e21_V_per_m2": 9.74, "asymmetry": 0.25, "isotope": "17O", "quadrupole_coupling_size_MHz": 6.03, "highest_NQR_line_MHz": 1.79}, "O4": {"Vzz_1e21_V_per_m2": 9.94, "asymmetry": 0.21, "isotope": "17O", "quadrupole_coupling_size_MHz": 6.15, "highest_NQR_line_MHz": 1.83}, "O5": {"Vzz_1e21_V_per_m2": 8.18, "asymmetry": 0.48, "isotope": "17O", "quadrupole_coupling_size_MHz": 5.06, "highest_NQR_line_MHz": 1.46}}}, "ground_state": {"method": "r²SCAN", "program": "dft", "energy_above_hull_meV_per_atom": 125, "magnetic_order": "none"}, "notes_on_the_results": {"notes": ["By Löwdin's projections, Bi's p orbital along the axis of Vzz holds 0.51 electrons, and the two across it 0.48 each on average. These counts move charge from anions to cations, so they compare only between sites with like neighbours, and to about 0.03 electron. In our tests an imbalance of under 0.2 electron followed the gradient poorly.", "Where the asymmetry is near 1, Vzz's sign and axis say little."]}, "run_times": {"this_property": ["r²SCAN single point with electric field gradients (30 atoms, 96 k-points, 800 eV cutoff): 46 s on 16 vCPUs (AMD EPYC).", "r²SCAN single point (30 atoms, 96 k-points): 18 s on 16 vCPUs (AMD EPYC).", "Together these used 17 vCPU-minutes."]}}